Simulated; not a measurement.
{"formula": "PbGe2O6", "space_group": "P-31m", "property": "Bader charges", "method": {"name": "r²SCAN, with Bader's analysis of the density", "program": "our DFT code", "known_error": "In our tests on over 100 crystals, our DFT code's and VASP's mean charges of an element differed by 0.01 e in the median, and by about 0.3 e at most, in perchlorates, where our DFT code's match a calculation with all the electrons."}, "notes": ["A Bader charge is not an oxidation state: in a salt it's usually smaller, and in an alloy it also counts how the atoms share the space.", "Our own script averages the atoms' charges, and gives any maximum of the density on a bond between two like atoms of a non-metal or metalloid to those atoms.", "The values leave out spin–orbit coupling."], "structure": {"cell": {"a": 4.949, "c": 4.579}, "sites": [["Pb", "1a", 0, 0, 0], ["Ge", "2d", "1/3", "2/3", 0.5], ["O", "6k", 0.3644, 0, 0.2757]], "relaxed_in": "r²SCAN", "starting_structure": "a calculated one, made by putting other elements into a structure from the Materials Project or the Crystallography Open Database and relaxing it with the learned potential PET-OMat"}, "values": {"mean_charges_e": {"Pb": 2.26, "Ge": 2.56, "O": -1.23}, "mean_basin_volumes_Å3": {"Pb": 13.8, "Ge": 5.9, "O": 11.9}}, "ground_state": {"method": "r²SCAN", "program": "our DFT code", "energy_above_hull_meV_per_atom": 5, "magnetic_order": "none"}, "notes_on_the_results": {"notes": ["The remaining notes are on the crystal's structure and ground state.", "At its size, the gap in r²SCAN is typically 20 to 40% too narrow, by our tests, and can be under half the real one."]}, "run_times": {"this_property": ["Our DFT code, r²SCAN single point with Bader charges (9 atoms, 8×8×8 k-mesh): 21 s on 4 vCPUs (Intel Xeon)."]}}